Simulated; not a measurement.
{"formula": "La6BiP2Se3", "space_group": "C2/m", "property": "electric field gradients and quadrupole couplings", "method": {"name": "r²SCAN+rVV10", "program": "dft", "known_error": "In our tests on 74 crystals, 83 quadrupole couplings of various elements lay typically 10% from the measured ones, and within 25% four times in five, though small ones can be far off."}, "notes": ["The gradients are for atoms at rest. Vzz is the tensor's principal value of largest size. A coupling is the size of eQVzz/h, for the isotope's tabulated quadrupole moment Q (Stone, IAEA, INDC(NDS)-0833, 2021, and for Bi arXiv:2503.19488). A site's number counts its element's sites in the structure's order. The gradients are calculated with harder PAW data than usual, which can change the gradients at elements other than Bi by about a tenth.", "Spin–orbit coupling is left out, which can move the gradients at and beside Bi. In our tests it moved some heavy elements' by next to nothing, and Bi's in Bi₂Se₃ by over half."], "caution": "Some of these results are doubtful; see the notes after them.", "values": {"sites": {"La1": {"Vzz_1e21_V_per_m2": 0.67, "asymmetry": 0.38, "isotope": "139La", "quadrupole_coupling_size_MHz": 3.32, "highest_NQR_line_MHz": 0.701}, "La2": {"Vzz_1e21_V_per_m2": -1.58, "asymmetry": 0.06, "isotope": "139La", "quadrupole_coupling_size_MHz": 7.87, "highest_NQR_line_MHz": 1.69}, "La3": {"Vzz_1e21_V_per_m2": 1.37, "asymmetry": 0.79, "isotope": "139La", "quadrupole_coupling_size_MHz": 6.82, "highest_NQR_line_MHz": 1.36}, "Bi": {"Vzz_1e21_V_per_m2": 3.83, "asymmetry": 0.83, "Vzz_axis": "at 61° to its shortest bond (to La)", "isotope": "209Bi", "quadrupole_coupling_size_MHz": 39.1, "highest_NQR_line_MHz": 6.14}, "P": {"Vzz_1e21_V_per_m2": 0.48, "asymmetry": 0.41}, "Se1": {"Vzz_1e21_V_per_m2": 3.13, "asymmetry": 0.54}, "Se2": {"Vzz_1e21_V_per_m2": -2.36, "asymmetry": 0.07}}}, "structure": {"cell": {"a": 18.978, "b": 4.345, "c": 8.762, "beta": 103.13}, "sites": [["La", "4i", 0.1711, 0, 0.5747], ["La", "4i", 0.1724, 0, 0.1022], ["La", "4i", 0.4937, 0, 0.7343], ["Bi", "2a", 0, 0, 0], ["P", "4i", 0.3318, 0, 0.6644], ["Se", "2c", 0, 0, 0.5], ["Se", "4i", 0.3364, 0, 0.1667]], "relaxed_in": "r²SCAN+rVV10", "starting_structure": "a calculated one from the Alexandria database"}, "ground_state": {"method": "r²SCAN+rVV10", "program": "dft", "energy_above_hull_meV_per_atom": 37, "magnetic_order": "none"}, "notes_on_the_results": {"notes": ["At Bi, a coarser mesh of k-points changes the gradient by 7%.", "By Löwdin's projections, Bi's p orbital along the axis of Vzz holds 1.28 electrons, and the two across it 1.26 each on average. These counts move charge from anions to cations, so they compare only between sites with like neighbours, and to about 0.03 electron. In our tests an imbalance of under 0.2 electron followed the gradient poorly.", "At La1, La2, La3, P, Se1 and Se2, a coarser mesh of k-points may change the gradient by up to a quarter, or by 0.04 × 10²¹ V/m² where it is small.", "Where the asymmetry is near 1, Vzz's sign and axis say little."]}, "run_times": {"this_property": ["r²SCAN+rVV10 single point with electric field gradients, 2 runs (12 atoms, 800 eV cutoff): 59 s (288 k-points) and 1.9 min (648 k-points) on 16 vCPUs (AMD EPYC).", "r²SCAN+rVV10 single point (12 atoms, 288 k-points): 36 s on 16 vCPUs (AMD EPYC).", "Together these used 56 vCPU-minutes."]}}